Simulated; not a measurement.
{"material": "amorphous Ta₀.₈Si₀.₂O₁.₄₆N₀.₆₃ on GaN", "family": "amorphous insulators on GaN and silicon carbide", "design": {"channel": "GaN", "host": "Ta", "guest": "Si", "share": 0.2, "nitrogen": 0.3}, "what": "one periodic stack of amorphous Ta₀.₈Si₀.₂O₁.₄₆N₀.₆₃ and GaN(0001), with two interfaces", "formula": "Ga120Ta28H18N144O57Si7", "method": "Quenched from the melt with the learned potential PET-MAD, and partly relaxed in r²SCAN with the channel's inner planes held. The barriers use this stack's line-up, HSE06 edges for the channel, and dielectric-dependent PBE0 edges for the vibrating glass. The channel is two mirrored halves, whose backs are capped with hydrogen and face each other across a gap.", "check_against_measurements": {"summary": "Barriers for holes were compared with 18 photoemission values from three groups, mostly of simple oxides on GaN. A change of insulator within one group's values was 0.63 eV off, against 1.03 eV for predicting no change, but among the metal oxides alone it was hardly better than predicting no change. Barriers for electrons failed the same check (1.6 eV off, no better than no change), and oxynitrides, the interface's own dipole and the other properties are unchecked.", "properties": {"barrier for holes": {"bar": "missed, with an error in a change of 0.63 eV, where 0.5 was allowed and predicting no change gives 1.03", "least_change_taken_as_resolved": "0.65 eV"}}, "failed": {"barrier for electrons": "an error in a change of 1.63 eV, against a bar of 0.50 and 1.60 for predicting no change"}}, "known_limit": "Against 12 measured cases on GaN and SiC, ten of this method's conduction edges were within about 0.8 eV, as often high as low. MgO's was about 3 eV too low, and that of an oxide of Al and Ti 1.5 eV too high. So a change in the barrier for electrons between insulators was no better than predicting none.", "caveats": ["By our own rule, a cell is partly crystallised if its cations' strongest Bragg peak is over half a perfect crystal's. Glassy ones have 0.15 to 0.4 of it, and some lie between.", "The hybrid's gaps of these glasses can miss those of real films by about 2 eV either way. Silica's is 9.9 eV against a measured 8.9 (Afanas'ev and Stesmans, 2000), and MgO's barriers on GaN are 2.3 eV for holes and 0.1 for electrons, against a measured 1.2 and 2.8 (Supardan and colleagues, 2019)."], "against_photoemission": "This very pair wasn't compared. In the check's Ta₂O₅ on GaN, the insulator's conduction edge over the channel's valence edge is 0.78 eV above one group's measured value, and the barrier for holes is 0.44 eV above one group's measured value. Nitrogen moves the valence edge, and this design may miss by another amount.", "quench_ps": 13.8, "partly_crystallised": false, "strongest_bragg_peak_of_the_cations": 0.314, "barriers_ev": {"electrons": 1.272, "holes": -0.3}, "r2scan_gap_at_one_k_point_ev": 1.177, "largest_force_left_ev_angstrom": 0.121, "structure_from_learned_potential": {"lattice_angstrom": [[9.567, 5.524, 0.0], [-9.567, 5.524, 0.0], [0.0, 0.0, 46.311]], "sites_fractional": [["Ga", 0.9958, 0.4978, 0.6066], ["Ga", 0.1645, 0.8366, 0.6086], ["Ga", 0.0058, 0.0098, 0.6076], ["Ga", 0.1643, 0.3333, 0.6044], ["Ga", 0.3334, 0.6704, 0.5998], ["Ga", 0.336, 0.1695, 0.6048], ["Ga", 0.5021, 0.5018, 0.5974], ["Ga", 0.6756, 0.8404, 0.6037], ["Ga", 0.5012, 0.002, 0.6098], ["Ga", 0.667, 0.3355, 0.6074], ["Ga", 0.8314, 0.6664, 0.6052], ["Ga", 0.8364, 0.1677, 0.6046], ["N", 0.1649, 0.6684, 0.5934], ["N", 0.3347, 0.9991, 0.5937], ["N", 0.1696, 0.1688, 0.5907], ["N", 0.3341, 0.5035, 0.5916], ["N", 0.5031, 0.8367, 0.5932], ["N", 0.5036, 0.3359, 0.5908], ["N", 0.6666, 0.6702, 0.5904], ["N", 0.8413, 0.0064, 0.5906], ["N", 0.6654, 0.1658, 0.5931], ["N", 0.8309, 0.5011, 0.5915], ["N", 0.9985, 0.8374, 0.5938], ["N", 0.0009, 0.3352, 0.5909], ["Ga", 0.1639, 0.6668, 0.5497], ["Ga", 0.3337, 0.9992, 0.5508], ["Ga", 0.1663, 0.1659, 0.5494], ["Ga", 0.3316, 0.4991, 0.548], ["Ga", 0.5021, 0.8362, 0.5495], ["Ga", 0.5009, 0.3314, 0.5486], ["Ga", 0.6689, 0.6688, 0.5482], ["Ga", 0.8362, 0.0023, 0.5491], ["Ga", 0.6663, 0.1664, 0.5505], ["Ga", 0.8324, 0.4995, 0.5499], ["Ga", 0.0002, 0.8349, 0.5507], ["Ga", 0.9994, 0.3333, 0.5494], ["N", 0.0, 0.5, 0.5359], ["N", 0.1667, 0.8333, 0.5359], ["N", 0.0, 0.0, 0.5359], ["N", 0.1667, 0.3333, 0.5359], ["N", 0.3333, 0.6667, 0.5359], ["N", 0.3333, 0.1667, 0.5359], ["N", 0.5, 0.5, 0.5359], ["N", 0.6667, 0.8333, 0.5359], ["N", 0.5, 0.0, 0.5359], ["N", 0.6667, 0.3333, 0.5359], ["N", 0.8333, 0.6667, 0.5359], ["N", 0.8333, 0.1667, 0.5359], ["Ga", 0.0, 0.5, 0.4937], ["Ga", 0.1667, 0.8333, 0.4937], ["Ga", 0.0, 0.0, 0.4937], ["Ga", 0.1667, 0.3333, 0.4937], ["Ga", 0.3333, 0.6667, 0.4937], ["Ga", 0.3333, 0.1667, 0.4937], ["Ga", 0.5, 0.5, 0.4937], ["Ga", 0.6667, 0.8333, 0.4937], ["Ga", 0.5, 0.0, 0.4937], ["Ga", 0.6667, 0.3333, 0.4937], ["Ga", 0.8333, 0.6667, 0.4937], ["Ga", 0.8333, 0.1667, 0.4937], ["N", 0.1667, 0.6667, 0.4799], ["N", 0.3333, 1.0, 0.4799], ["N", 0.1667, 0.1667, 0.4799], ["N", 0.3333, 0.5, 0.4799], ["N", 0.5, 0.8333, 0.4799], ["N", 0.5, 0.3333, 0.4799], ["N", 0.6667, 0.6667, 0.4799], ["N", 0.8333, 1.0, 0.4799], ["N", 0.6667, 0.1667, 0.4799], ["N", 0.8333, 0.5, 0.4799], ["N", 0.0, 0.8333, 0.4799], ["N", 1.0, 0.3333, 0.4799], ["Ga", 0.1667, 0.6667, 0.4376], ["Ga", 0.3333, 1.0, 0.4376], ["Ga", 0.1667, 0.1667, 0.4376], ["Ga", 0.3333, 0.5, 0.4376], ["Ga", 0.5, 0.8333, 0.4376], ["Ga", 0.5, 0.3333, 0.4376], ["Ga", 0.6667, 0.6667, 0.4376], ["Ga", 0.8333, 1.0, 0.4376], ["Ga", 0.6667, 0.1667, 0.4376], ["Ga", 0.8333, 0.5, 0.4376], ["Ga", 0.0, 0.8333, 0.4376], ["Ga", 1.0, 0.3333, 0.4376], ["N", 0.0, 0.5, 0.4238], ["N", 0.1667, 0.8333, 0.4238], ["N", 0.0, 0.0, 0.4238], ["N", 0.1667, 0.3333, 0.4238], ["N", 0.3333, 0.6667, 0.4238], ["N", 0.3333, 0.1667, 0.4238], ["N", 0.5, 0.5, 0.4238], ["N", 0.6667, 0.8333, 0.4238], ["N", 0.5, 0.0, 0.4238], ["N", 0.6667, 0.3333, 0.4238], ["N", 0.8333, 0.6667, 0.4238], ["N", 0.8333, 0.1667, 0.4238], ["Ga", 0.0, 0.5, 0.3815], ["Ga", 0.1667, 0.8333, 0.3815], ["Ga", 0.0, 0.0, 0.3815], ["Ga", 0.1667, 0.3333, 0.3815], ["Ga", 0.3333, 0.6667, 0.3815], ["Ga", 0.3333, 0.1667, 0.3815], ["Ga", 0.5, 0.5, 0.3815], ["Ga", 0.6667, 0.8333, 0.3815], ["Ga", 0.5, 0.0, 0.3815], ["Ga", 0.6667, 0.3333, 0.3815], ["Ga", 0.8333, 0.6667, 0.3815], ["Ga", 0.8333, 0.1667, 0.3815], ["N", 0.1667, 0.6667, 0.3677], ["N", 0.3333, 1.0, 0.3677], ["N", 0.1667, 0.1667, 0.3677], ["N", 0.3333, 0.5, 0.3677], ["N", 0.5, 0.8333, 0.3677], ["N", 0.5, 0.3333, 0.3677], ["N", 0.6667, 0.6667, 0.3677], ["N", 0.8333, 1.0, 0.3677], ["N", 0.6667, 0.1667, 0.3677], ["N", 0.8333, 0.5, 0.3677], ["N", 0.0, 0.8333, 0.3677], ["N", 1.0, 0.3333, 0.3677], ["H", 0.3333, 1.0, 0.3457], ["H", 0.1667, 0.1667, 0.3457], ["H", 0.3333, 0.5, 0.3457], ["H", 0.5, 0.8333, 0.3457], ["H", 0.6667, 0.6667, 0.3457], ["H", 0.6667, 0.1667, 0.3457], ["H", 0.8333, 0.5, 0.3457], ["H", 0.0, 0.8333, 0.3457], ["H", 1.0, 0.3333, 0.3457], ["Ga", 0.0028, 0.5002, 0.0024], ["Ga", 0.1698, 0.8315, 0.0025], ["Ga", 0.002, 0.004, 0.9998], ["Ga", 0.1728, 0.3328, 0.0006], ["Ga", 0.3356, 0.6597, 0.004], ["Ga", 0.3349, 0.1625, 0.0011], ["Ga", 0.5059, 0.4991, 0.9998], ["Ga", 0.6714, 0.8342, 0.9997], ["Ga", 0.4972, 0.9936, 0.9965], ["Ga", 0.6681, 0.3308, 0.9996], ["Ga", 0.8365, 0.6675, 0.0023], ["Ga", 0.836, 0.1712, 0.9948], ["N", 0.1678, 0.6619, 0.0167], ["N", 0.3373, 0.998, 0.0143], ["N", 0.1686, 0.1645, 0.0152], ["N", 0.3398, 0.4951, 0.0148], ["N", 0.5048, 0.833, 0.0136], ["N", 0.5026, 0.3313, 0.0133], ["N", 0.6702, 0.6678, 0.0144], ["N", 0.8353, 0.0057, 0.0121], ["N", 0.6659, 0.1602, 0.0117], ["N", 0.834, 0.4991, 0.0147], ["N", 0.0026, 0.8372, 0.0139], ["N", 0.0025, 0.332, 0.0127], ["Ga", 0.1664, 0.6657, 0.0576], ["Ga", 0.3349, 0.0001, 0.0561], ["Ga", 0.1669, 0.1661, 0.0564], ["Ga", 0.3342, 0.4987, 0.0566], ["Ga", 0.5016, 0.8349, 0.0558], ["Ga", 0.5006, 0.3332, 0.0558], ["Ga", 0.6667, 0.667, 0.0563], ["Ga", 0.8338, 0.0017, 0.055], ["Ga", 0.6666, 0.1648, 0.0545], ["Ga", 0.833, 0.4995, 0.0566], ["Ga", 0.0006, 0.8347, 0.0563], ["Ga", 0.9998, 0.3321, 0.0555], ["N", 0.0, 0.5, 0.0699], ["N", 0.1667, 0.8333, 0.0699], ["N", 0.0, 0.0, 0.0699], ["N", 0.1667, 0.3333, 0.0699], ["N", 0.3333, 0.6667, 0.0699], ["N", 0.3333, 0.1667, 0.0699], ["N", 0.5, 0.5, 0.0699], ["N", 0.6667, 0.8333, 0.0699], ["N", 0.5, 0.0, 0.0699], ["N", 0.6667, 0.3333, 0.0699], ["N", 0.8333, 0.6667, 0.0699], ["N", 0.8333, 0.1667, 0.0699], ["Ga", 0.0, 0.5, 0.1122], ["Ga", 0.1667, 0.8333, 0.1122], ["Ga", 0.0, 0.0, 0.1122], ["Ga", 0.1667, 0.3333, 0.1122], ["Ga", 0.3333, 0.6667, 0.1122], ["Ga", 0.3333, 0.1667, 0.1122], ["Ga", 0.5, 0.5, 0.1122], ["Ga", 0.6667, 0.8333, 0.1122], ["Ga", 0.5, 0.0, 0.1122], ["Ga", 0.6667, 0.3333, 0.1122], ["Ga", 0.8333, 0.6667, 0.1122], ["Ga", 0.8333, 0.1667, 0.1122], ["N", 0.1667, 0.6667, 0.126], ["N", 0.3333, 1.0, 0.126], ["N", 0.1667, 0.1667, 0.126], ["N", 0.3333, 0.5, 0.126], ["N", 0.5, 0.8333, 0.126], ["N", 0.5, 0.3333, 0.126], ["N", 0.6667, 0.6667, 0.126], ["N", 0.8333, 1.0, 0.126], ["N", 0.6667, 0.1667, 0.126], ["N", 0.8333, 0.5, 0.126], ["N", 0.0, 0.8333, 0.126], ["N", 1.0, 0.3333, 0.126], ["Ga", 0.1667, 0.6667, 0.1682], ["Ga", 0.3333, 1.0, 0.1682], ["Ga", 0.1667, 0.1667, 0.1682], ["Ga", 0.3333, 0.5, 0.1682], ["Ga", 0.5, 0.8333, 0.1682], ["Ga", 0.5, 0.3333, 0.1682], ["Ga", 0.6667, 0.6667, 0.1682], ["Ga", 0.8333, 1.0, 0.1682], ["Ga", 0.6667, 0.1667, 0.1682], ["Ga", 0.8333, 0.5, 0.1682], ["Ga", 0.0, 0.8333, 0.1682], ["Ga", 1.0, 0.3333, 0.1682], ["N", 0.0, 0.5, 0.1821], ["N", 0.1667, 0.8333, 0.1821], ["N", 0.0, 0.0, 0.1821], ["N", 0.1667, 0.3333, 0.1821], ["N", 0.3333, 0.6667, 0.1821], ["N", 0.3333, 0.1667, 0.1821], ["N", 0.5, 0.5, 0.1821], ["N", 0.6667, 0.8333, 0.1821], ["N", 0.5, 0.0, 0.1821], ["N", 0.6667, 0.3333, 0.1821], ["N", 0.8333, 0.6667, 0.1821], ["N", 0.8333, 0.1667, 0.1821], ["Ga", 0.0, 0.5, 0.2243], ["Ga", 0.1667, 0.8333, 0.2243], ["Ga", 0.0, 0.0, 0.2243], ["Ga", 0.1667, 0.3333, 0.2243], ["Ga", 0.3333, 0.6667, 0.2243], ["Ga", 0.3333, 0.1667, 0.2243], ["Ga", 0.5, 0.5, 0.2243], ["Ga", 0.6667, 0.8333, 0.2243], ["Ga", 0.5, 0.0, 0.2243], ["Ga", 0.6667, 0.3333, 0.2243], ["Ga", 0.8333, 0.6667, 0.2243], ["Ga", 0.8333, 0.1667, 0.2243], ["N", 0.1667, 0.6667, 0.2381], ["N", 0.3333, 1.0, 0.2381], ["N", 0.1667, 0.1667, 0.2381], ["N", 0.3333, 0.5, 0.2381], ["N", 0.5, 0.8333, 0.2381], ["N", 0.5, 0.3333, 0.2381], ["N", 0.6667, 0.6667, 0.2381], ["N", 0.8333, 1.0, 0.2381], ["N", 0.6667, 0.1667, 0.2381], ["N", 0.8333, 0.5, 0.2381], ["N", 0.0, 0.8333, 0.2381], ["N", 1.0, 0.3333, 0.2381], ["H", 0.3333, 1.0, 0.2602], ["H", 0.1667, 0.1667, 0.2602], ["H", 0.3333, 0.5, 0.2602], ["H", 0.5, 0.8333, 0.2602], ["H", 0.6667, 0.6667, 0.2602], ["H", 0.6667, 0.1667, 0.2602], ["H", 0.8333, 0.5, 0.2602], ["H", 0.0, 0.8333, 0.2602], ["H", 1.0, 0.3333, 0.2602], ["O", 0.8241, 0.6994, 0.7482], ["Ta", 0.9141, 0.2409, 0.7342], ["Ta", 0.9948, 0.0126, 0.8236], ["O", 0.8226, 0.0061, 0.9018], ["Ta", 0.1184, 0.8065, 0.6882], ["O", 0.4906, 0.9712, 0.6494], ["O", 0.0657, 0.7504, 0.8623], ["O", 0.027, 0.6822, 0.9169], ["O", 0.1396, 0.2822, 0.8548], ["O", 0.0455, 0.966, 0.8572], ["O", 0.1827, 0.3385, 0.6431], ["Ta", 0.6366, 0.6412, 0.7588], ["O", 0.9941, 0.2837, 0.899], ["N", 0.1583, 0.7792, 0.9638], ["Ta", 0.3838, 0.6471, 0.894], ["Si", 0.0017, 0.6663, 0.9505], ["Ta", 0.2691, 0.287, 0.8829], ["N", 0.338, 0.2035, 0.6442], ["O", 0.0218, 0.9752, 0.7459], ["Ta", 0.2721, 0.7618, 0.7549], ["O", 0.2782, 0.1905, 0.7499], ["O", 0.476, 0.4097, 0.8847], ["O", 0.7689, 0.6321, 0.6427], ["O", 0.1962, 0.3166, 0.962], ["N", 0.3945, 0.6529, 0.8532], ["Ta", 0.4781, 0.9526, 0.6905], ["N", 0.6324, 0.2977, 0.6485], ["O", 0.3193, 0.6472, 0.965], ["N", 0.5576, 0.6643, 0.9075], ["O", 0.1182, 0.3015, 0.7336], ["N", 0.1566, 0.1744, 0.9144], ["O", 0.8002, 0.8172, 0.6913], ["N", 0.9258, 0.3853, 0.7575], ["Ta", 0.5505, 0.7197, 0.8275], ["O", 0.7076, 0.8261, 0.9602], ["N", 0.936, 0.6454, 0.6908], ["O", 0.6906, 0.3302, 0.9607], ["O", 0.3024, 0.5475, 0.6855], ["O", 0.8382, 0.2867, 0.7021], ["O", 0.1489, 0.1428, 0.8016], ["Ta", 0.6334, 0.5866, 0.8736], ["O", 0.5628, 0.2536, 0.8438], ["Ta", 0.4791, 0.2719, 0.675], ["Ta", 0.7055, 0.9781, 0.8643], ["Ta", 0.9491, 0.4781, 0.7914], ["N", 0.5772, 0.9212, 0.8317], ["N", 0.2792, 0.9563, 0.9018], ["O", 0.3436, 0.9515, 0.8372], ["Ta", 0.3032, 0.482, 0.7193], ["N", 0.7709, 0.1978, 0.864], ["N", 0.8258, 0.4058, 0.9091], ["O", 0.1327, 0.981, 0.6955], ["Ta", 0.9514, 0.1452, 0.9254], ["O", 0.8814, 0.0839, 0.8373], ["O", 0.5998, 0.4577, 0.6902], ["Ta", 0.6808, 0.2969, 0.8785], ["N", 0.7765, 0.0744, 0.7524], ["N", 0.9238, 0.8496, 0.8007], ["O", 0.6644, 0.9739, 0.6901], ["O", 0.272, 0.4603, 0.8996], ["Ta", 0.2137, 0.9477, 0.8649], ["O", 0.55, 0.9305, 0.8908], ["Si", 0.8277, 0.3525, 0.9438], ["Ta", 0.6003, 0.9459, 0.767], ["N", 0.8591, 0.2151, 0.9527], ["N", 0.9468, 0.4491, 0.6444], ["O", 0.4747, 0.1217, 0.6964], ["O", 0.7717, 0.4417, 0.8021], ["O", 0.8231, 0.1487, 0.6458], ["N", 0.2548, 0.5964, 0.7431], ["O", 0.9648, 0.5019, 0.9603], ["Ta", 0.7697, 0.6351, 0.6822], ["O", 0.7356, 0.8709, 0.6407], ["N", 0.602, 0.7689, 0.7815], ["N", 0.4649, 0.8953, 0.7358], ["N", 0.445, 0.94, 0.9566], ["O", 0.7848, 0.6559, 0.9042], ["O", 0.2149, 0.9663, 0.7804], ["Ta", 0.9768, 0.3073, 0.8567], ["O", 0.5046, 0.5782, 0.7285], ["O", 0.4184, 0.2379, 0.7985], ["O", 0.0373, 0.0672, 0.6481], ["O", 0.5455, 0.0563, 0.7907], ["Si", 0.3015, 0.7718, 0.9521], ["N", 0.7494, 0.4968, 0.8617], ["Ta", 0.452, 0.9918, 0.916], ["O", 0.0178, 0.4897, 0.866], ["Si", 0.4496, 0.9402, 0.8154], ["O", 0.2951, 0.8054, 0.6882], ["N", 0.2791, 0.2665, 0.6921], ["O", 0.295, 0.1529, 0.8628], ["Si", 0.2726, 0.1345, 0.783], ["O", 0.8651, 0.679, 0.9609], ["Ta", 0.9312, 0.5875, 0.8832], ["Ta", 0.8216, 0.982, 0.6729], ["O", 0.0239, 0.0519, 0.9595], ["O", 0.5835, 0.4785, 0.7766], ["Ta", 0.6802, 0.6738, 0.9383], ["O", 0.3138, 0.7499, 0.9168], ["N", 0.5594, 0.5383, 0.8307], ["O", 0.5597, 0.5252, 0.9609], ["O", 0.0667, 0.6742, 0.7815], ["Si", 0.1907, 0.175, 0.9501], ["Ta", 0.5849, 0.3885, 0.8162], ["Ta", 0.1378, 0.1291, 0.7201], ["O", 0.1353, 0.8249, 0.6474], ["Si", 0.1977, 0.2148, 0.6578], ["O", 0.3101, 0.1466, 0.9616], ["Ta", 0.8078, 0.3029, 0.6624], ["Ta", 0.011, 0.8272, 0.7682], ["N", 0.6976, 0.7924, 0.8563], ["O", 0.9614, 0.1103, 0.7012], ["O", 0.3645, 0.8043, 0.7932], ["O", 0.1448, 0.7996, 0.7327], ["O", 0.9993, 0.3771, 0.8165], ["O", 0.5541, 0.1834, 0.9074]]}, "structure_after_r2scan": {"lattice_angstrom": [[9.567, 5.524, 0.0], [-9.567, 5.524, 0.0], [0.0, 0.0, 46.311]], "sites_fractional": [["Ga", 0.9921, 0.4941, 0.6079], ["Ga", 0.1614, 0.8336, 0.6089], ["Ga", 0.0034, 0.0072, 0.6077], ["Ga", 0.1629, 0.3308, 0.6046], ["Ga", 0.3321, 0.6691, 0.6002], ["Ga", 0.3332, 0.1662, 0.6049], ["Ga", 0.5016, 0.5006, 0.5986], ["Ga", 0.6734, 0.8383, 0.6037], ["Ga", 0.4985, 0.9996, 0.6103], ["Ga", 0.6632, 0.3329, 0.6081], ["Ga", 0.8286, 0.6642, 0.6061], ["Ga", 0.8339, 0.165, 0.6051], ["N", 0.1622, 0.6651, 0.5936], ["N", 0.332, 0.9957, 0.5934], ["N", 0.1674, 0.1665, 0.5905], ["N", 0.3332, 0.5019, 0.5917], ["N", 0.5015, 0.8352, 0.5929], ["N", 0.5012, 0.3341, 0.5909], ["N", 0.6652, 0.6686, 0.5903], ["N", 0.8393, 0.0047, 0.5906], ["N", 0.6634, 0.164, 0.5931], ["N", 0.8286, 0.4993, 0.5919], ["N", 0.9955, 0.8348, 0.5937], ["N", 0.999, 0.3329, 0.5913], ["Ga", 0.1633, 0.6664, 0.5502], ["Ga", 0.3334, 0.9986, 0.551], ["Ga", 0.166, 0.1656, 0.5495], ["Ga", 0.3319, 0.499, 0.5484], ["Ga", 0.5018, 0.8361, 0.5497], ["Ga", 0.5009, 0.3315, 0.5489], ["Ga", 0.6686, 0.6683, 0.5485], ["Ga", 0.8362, 0.0023, 0.5494], ["Ga", 0.666, 0.1661, 0.5509], ["Ga", 0.8321, 0.4994, 0.5504], ["Ga", 0.9994, 0.8344, 0.551], ["Ga", 0.999, 0.3331, 0.5498], ["N", 0.0, 0.5, 0.5359], ["N", 0.1667, 0.8333, 0.5359], ["N", 0.0, 0.0, 0.5359], ["N", 0.1667, 0.3333, 0.5359], ["N", 0.3333, 0.6667, 0.5359], ["N", 0.3333, 0.1667, 0.5359], ["N", 0.5, 0.5, 0.5359], ["N", 0.6667, 0.8333, 0.5359], ["N", 0.5, 0.0, 0.5359], ["N", 0.6667, 0.3333, 0.5359], ["N", 0.8333, 0.6667, 0.5359], ["N", 0.8333, 0.1667, 0.5359], ["Ga", 0.0, 0.5, 0.4937], ["Ga", 0.1667, 0.8333, 0.4937], ["Ga", 0.0, 0.0, 0.4937], ["Ga", 0.1667, 0.3333, 0.4937], ["Ga", 0.3333, 0.6667, 0.4937], ["Ga", 0.3333, 0.1667, 0.4937], ["Ga", 0.5, 0.5, 0.4937], ["Ga", 0.6667, 0.8333, 0.4937], ["Ga", 0.5, 0.0, 0.4937], ["Ga", 0.6667, 0.3333, 0.4937], ["Ga", 0.8333, 0.6667, 0.4937], ["Ga", 0.8333, 0.1667, 0.4937], ["N", 0.1667, 0.6667, 0.4799], ["N", 0.3333, 1.0, 0.4799], ["N", 0.1667, 0.1667, 0.4799], ["N", 0.3333, 0.5, 0.4799], ["N", 0.5, 0.8333, 0.4799], ["N", 0.5, 0.3333, 0.4799], ["N", 0.6667, 0.6667, 0.4799], ["N", 0.8333, 1.0, 0.4799], ["N", 0.6667, 0.1667, 0.4799], ["N", 0.8333, 0.5, 0.4799], ["N", 0.0, 0.8333, 0.4799], ["N", 1.0, 0.3333, 0.4799], ["Ga", 0.1667, 0.6667, 0.4376], ["Ga", 0.3333, 1.0, 0.4376], ["Ga", 0.1667, 0.1667, 0.4376], ["Ga", 0.3333, 0.5, 0.4376], ["Ga", 0.5, 0.8333, 0.4376], ["Ga", 0.5, 0.3333, 0.4376], ["Ga", 0.6667, 0.6667, 0.4376], ["Ga", 0.8333, 1.0, 0.4376], ["Ga", 0.6667, 0.1667, 0.4376], ["Ga", 0.8333, 0.5, 0.4376], ["Ga", 0.0, 0.8333, 0.4376], ["Ga", 1.0, 0.3333, 0.4376], ["N", 0.0, 0.5, 0.4238], ["N", 0.1667, 0.8333, 0.4238], ["N", 0.0, 0.0, 0.4238], ["N", 0.1667, 0.3333, 0.4238], ["N", 0.3333, 0.6667, 0.4238], ["N", 0.3333, 0.1667, 0.4238], ["N", 0.5, 0.5, 0.4238], ["N", 0.6667, 0.8333, 0.4238], ["N", 0.5, 0.0, 0.4238], ["N", 0.6667, 0.3333, 0.4238], ["N", 0.8333, 0.6667, 0.4238], ["N", 0.8333, 0.1667, 0.4238], ["Ga", 0.0, 0.5, 0.3815], ["Ga", 0.1667, 0.8333, 0.3815], ["Ga", 0.0, 0.0, 0.3815], ["Ga", 0.1667, 0.3333, 0.3815], ["Ga", 0.3333, 0.6667, 0.3815], ["Ga", 0.3333, 0.1667, 0.3815], ["Ga", 0.5, 0.5, 0.3815], ["Ga", 0.6667, 0.8333, 0.3815], ["Ga", 0.5, 0.0, 0.3815], ["Ga", 0.6667, 0.3333, 0.3815], ["Ga", 0.8333, 0.6667, 0.3815], ["Ga", 0.8333, 0.1667, 0.3815], ["N", 0.1667, 0.6667, 0.3677], ["N", 0.3333, 1.0, 0.3677], ["N", 0.1667, 0.1667, 0.3677], ["N", 0.3333, 0.5, 0.3677], ["N", 0.5, 0.8333, 0.3677], ["N", 0.5, 0.3333, 0.3677], ["N", 0.6667, 0.6667, 0.3677], ["N", 0.8333, 1.0, 0.3677], ["N", 0.6667, 0.1667, 0.3677], ["N", 0.8333, 0.5, 0.3677], ["N", 0.0, 0.8333, 0.3677], ["N", 1.0, 0.3333, 0.3677], ["H", 0.3333, 1.0, 0.3457], ["H", 0.1667, 0.1667, 0.3457], ["H", 0.3333, 0.5, 0.3457], ["H", 0.5, 0.8333, 0.3457], ["H", 0.6667, 0.6667, 0.3457], ["H", 0.6667, 0.1667, 0.3457], ["H", 0.8333, 0.5, 0.3457], ["H", 0.0, 0.8333, 0.3457], ["H", 1.0, 0.3333, 0.3457], ["Ga", 0.0012, 0.5012, 0.0018], ["Ga", 0.167, 0.8322, 0.0022], ["Ga", 0.0002, 0.0063, 0.9997], ["Ga", 0.1721, 0.3348, 0.0007], ["Ga", 0.3339, 0.6615, 0.0037], ["Ga", 0.332, 0.163, 0.0006], ["Ga", 0.5045, 0.5001, 0.9996], ["Ga", 0.6698, 0.8349, 0.9997], ["Ga", 0.4949, 0.9947, 0.9962], ["Ga", 0.6666, 0.3314, 0.9997], ["Ga", 0.8347, 0.6682, 0.002], ["Ga", 0.8346, 0.1723, 0.9946], ["N", 0.166, 0.6627, 0.0165], ["N", 0.335, 0.9987, 0.0141], ["N", 0.167, 0.1657, 0.0152], ["N", 0.3394, 0.4978, 0.0148], ["N", 0.5034, 0.8344, 0.0134], ["N", 0.5005, 0.3317, 0.0131], ["N", 0.6691, 0.6686, 0.0144], ["N", 0.8337, 0.0065, 0.0122], ["N", 0.6645, 0.1609, 0.0118], ["N", 0.8332, 0.5002, 0.0146], ["N", 0.0006, 0.8387, 0.0138], ["N", 0.0015, 0.3336, 0.0126], ["Ga", 0.1661, 0.6657, 0.0574], ["Ga", 0.3347, 0.0003, 0.0559], ["Ga", 0.1667, 0.1662, 0.0564], ["Ga", 0.3343, 0.4991, 0.0565], ["Ga", 0.5014, 0.8351, 0.0556], ["Ga", 0.5001, 0.3332, 0.0555], ["Ga", 0.6666, 0.6671, 0.0562], ["Ga", 0.8335, 0.0019, 0.0549], ["Ga", 0.6663, 0.1646, 0.0545], ["Ga", 0.833, 0.4997, 0.0564], ["Ga", 0.0003, 0.835, 0.0561], ["Ga", 0.9996, 0.3325, 0.0553], ["N", 0.0, 0.5, 0.0699], ["N", 0.1667, 0.8333, 0.0699], ["N", 0.0, 0.0, 0.0699], ["N", 0.1667, 0.3333, 0.0699], ["N", 0.3333, 0.6667, 0.0699], ["N", 0.3333, 0.1667, 0.0699], ["N", 0.5, 0.5, 0.0699], ["N", 0.6667, 0.8333, 0.0699], ["N", 0.5, 0.0, 0.0699], ["N", 0.6667, 0.3333, 0.0699], ["N", 0.8333, 0.6667, 0.0699], ["N", 0.8333, 0.1667, 0.0699], ["Ga", 0.0, 0.5, 0.1122], ["Ga", 0.1667, 0.8333, 0.1122], ["Ga", 0.0, 0.0, 0.1122], ["Ga", 0.1667, 0.3333, 0.1122], ["Ga", 0.3333, 0.6667, 0.1122], ["Ga", 0.3333, 0.1667, 0.1122], ["Ga", 0.5, 0.5, 0.1122], ["Ga", 0.6667, 0.8333, 0.1122], ["Ga", 0.5, 0.0, 0.1122], ["Ga", 0.6667, 0.3333, 0.1122], ["Ga", 0.8333, 0.6667, 0.1122], ["Ga", 0.8333, 0.1667, 0.1122], ["N", 0.1667, 0.6667, 0.126], ["N", 0.3333, 1.0, 0.126], ["N", 0.1667, 0.1667, 0.126], ["N", 0.3333, 0.5, 0.126], ["N", 0.5, 0.8333, 0.126], ["N", 0.5, 0.3333, 0.126], ["N", 0.6667, 0.6667, 0.126], ["N", 0.8333, 1.0, 0.126], ["N", 0.6667, 0.1667, 0.126], ["N", 0.8333, 0.5, 0.126], ["N", 0.0, 0.8333, 0.126], ["N", 1.0, 0.3333, 0.126], ["Ga", 0.1667, 0.6667, 0.1682], ["Ga", 0.3333, 1.0, 0.1682], ["Ga", 0.1667, 0.1667, 0.1682], ["Ga", 0.3333, 0.5, 0.1682], ["Ga", 0.5, 0.8333, 0.1682], ["Ga", 0.5, 0.3333, 0.1682], ["Ga", 0.6667, 0.6667, 0.1682], ["Ga", 0.8333, 1.0, 0.1682], ["Ga", 0.6667, 0.1667, 0.1682], ["Ga", 0.8333, 0.5, 0.1682], ["Ga", 0.0, 0.8333, 0.1682], ["Ga", 1.0, 0.3333, 0.1682], ["N", 0.0, 0.5, 0.1821], ["N", 0.1667, 0.8333, 0.1821], ["N", 0.0, 0.0, 0.1821], ["N", 0.1667, 0.3333, 0.1821], ["N", 0.3333, 0.6667, 0.1821], ["N", 0.3333, 0.1667, 0.1821], ["N", 0.5, 0.5, 0.1821], ["N", 0.6667, 0.8333, 0.1821], ["N", 0.5, 0.0, 0.1821], ["N", 0.6667, 0.3333, 0.1821], ["N", 0.8333, 0.6667, 0.1821], ["N", 0.8333, 0.1667, 0.1821], ["Ga", 0.0, 0.5, 0.2243], ["Ga", 0.1667, 0.8333, 0.2243], ["Ga", 0.0, 0.0, 0.2243], ["Ga", 0.1667, 0.3333, 0.2243], ["Ga", 0.3333, 0.6667, 0.2243], ["Ga", 0.3333, 0.1667, 0.2243], ["Ga", 0.5, 0.5, 0.2243], ["Ga", 0.6667, 0.8333, 0.2243], ["Ga", 0.5, 0.0, 0.2243], ["Ga", 0.6667, 0.3333, 0.2243], ["Ga", 0.8333, 0.6667, 0.2243], ["Ga", 0.8333, 0.1667, 0.2243], ["N", 0.1667, 0.6667, 0.2381], ["N", 0.3333, 1.0, 0.2381], ["N", 0.1667, 0.1667, 0.2381], ["N", 0.3333, 0.5, 0.2381], ["N", 0.5, 0.8333, 0.2381], ["N", 0.5, 0.3333, 0.2381], ["N", 0.6667, 0.6667, 0.2381], ["N", 0.8333, 1.0, 0.2381], ["N", 0.6667, 0.1667, 0.2381], ["N", 0.8333, 0.5, 0.2381], ["N", 0.0, 0.8333, 0.2381], ["N", 1.0, 0.3333, 0.2381], ["H", 0.3333, 1.0, 0.2602], ["H", 0.1667, 0.1667, 0.2602], ["H", 0.3333, 0.5, 0.2602], ["H", 0.5, 0.8333, 0.2602], ["H", 0.6667, 0.6667, 0.2602], ["H", 0.6667, 0.1667, 0.2602], ["H", 0.8333, 0.5, 0.2602], ["H", 0.0, 0.8333, 0.2602], ["H", 1.0, 0.3333, 0.2602], ["O", 0.812, 0.6953, 0.7494], ["Ta", 0.9015, 0.2356, 0.7339], ["Ta", 0.9879, 0.0199, 0.8234], ["O", 0.8112, 0.0044, 0.901], ["Ta", 0.1067, 0.7986, 0.6881], ["O", 0.4826, 0.9646, 0.6493], ["O", 0.0542, 0.7523, 0.8621], ["O", 0.0187, 0.6821, 0.9164], ["O", 0.1266, 0.2812, 0.8539], ["O", 0.0344, 0.9689, 0.8568], ["O", 0.1797, 0.3328, 0.643], ["Ta", 0.6215, 0.6373, 0.7577], ["O", 0.981, 0.2816, 0.8985], ["N", 0.1514, 0.7772, 0.9637], ["Ta", 0.3729, 0.6453, 0.8947], ["Si", 0.995, 0.6652, 0.9499], ["Ta", 0.2578, 0.2895, 0.8822], ["N", 0.3297, 0.1917, 0.644], ["O", 0.0111, 0.9707, 0.7452], ["Ta", 0.2598, 0.7555, 0.7546], ["O", 0.2681, 0.1877, 0.7491], ["O", 0.4629, 0.4103, 0.8842], ["O", 0.7547, 0.6219, 0.6428], ["O", 0.2012, 0.323, 0.9625], ["N", 0.3824, 0.6466, 0.8539], ["Ta", 0.4653, 0.9418, 0.6911], ["N", 0.621, 0.2884, 0.6484], ["O", 0.3175, 0.6511, 0.9648], ["N", 0.5473, 0.6624, 0.9075], ["O", 0.1045, 0.2921, 0.7338], ["N", 0.1484, 0.1765, 0.9142], ["O", 0.7854, 0.8066, 0.6919], ["N", 0.9094, 0.3777, 0.7565], ["Ta", 0.5334, 0.7162, 0.8272], ["O", 0.7033, 0.8274, 0.9601], ["N", 0.9227, 0.6382, 0.6912], ["O", 0.6858, 0.3293, 0.961], ["O", 0.2729, 0.5321, 0.6868], ["O", 0.8198, 0.2766, 0.702], ["O", 0.1429, 0.1457, 0.801], ["Ta", 0.6217, 0.5879, 0.873], ["O", 0.5504, 0.253, 0.8438], ["Ta", 0.4674, 0.2614, 0.6758], ["Ta", 0.6928, 0.977, 0.8634], ["Ta", 0.9336, 0.4736, 0.7903], ["N", 0.5643, 0.9186, 0.8304], ["N", 0.2681, 0.9569, 0.901], ["O", 0.3308, 0.9514, 0.836], ["Ta", 0.2868, 0.4738, 0.7203], ["N", 0.7596, 0.1979, 0.8642], ["N", 0.8143, 0.4056, 0.909], ["O", 0.1185, 0.9713, 0.6949], ["Ta", 0.9421, 0.1435, 0.9242], ["O", 0.8688, 0.0859, 0.8368], ["O", 0.5901, 0.4452, 0.6912], ["Ta", 0.6693, 0.2972, 0.8783], ["N", 0.7667, 0.0677, 0.7522], ["N", 0.9178, 0.8546, 0.8009], ["O", 0.6513, 0.961, 0.6902], ["O", 0.2585, 0.4598, 0.9002], ["Ta", 0.203, 0.9497, 0.864], ["O", 0.5394, 0.9319, 0.8899], ["Si", 0.8211, 0.3514, 0.9433], ["Ta", 0.5899, 0.941, 0.7667], ["N", 0.8544, 0.2155, 0.9527], ["N", 0.9372, 0.44, 0.6452], ["O", 0.4658, 0.1132, 0.697], ["O", 0.757, 0.4377, 0.801], ["O", 0.8127, 0.1395, 0.6458], ["N", 0.2409, 0.5866, 0.745], ["O", 0.9593, 0.5015, 0.9599], ["Ta", 0.7559, 0.6251, 0.6825], ["O", 0.7297, 0.8621, 0.6405], ["N", 0.5873, 0.7636, 0.7809], ["N", 0.4518, 0.8857, 0.7352], ["N", 0.4389, 0.9423, 0.9562], ["O", 0.7759, 0.657, 0.9038], ["O", 0.2036, 0.9632, 0.7797], ["Ta", 0.9644, 0.3076, 0.8558], ["O", 0.4902, 0.5758, 0.7269], ["O", 0.4095, 0.2324, 0.7977], ["O", 0.0321, 0.0615, 0.6476], ["O", 0.5311, 0.0517, 0.7891], ["Si", 0.2964, 0.7738, 0.9518], ["N", 0.7374, 0.498, 0.8615], ["Ta", 0.4413, 0.9935, 0.9152], ["O", 0.0051, 0.4895, 0.8654], ["Si", 0.4359, 0.938, 0.8143], ["O", 0.2835, 0.7964, 0.6876], ["N", 0.2713, 0.2565, 0.6916], ["O", 0.2835, 0.1545, 0.8626], ["Si", 0.2628, 0.132, 0.7822], ["O", 0.8598, 0.6789, 0.9609], ["Ta", 0.92, 0.5889, 0.8827], ["Ta", 0.8089, 0.9714, 0.6735], ["O", 0.0183, 0.058, 0.9596], ["O", 0.5648, 0.4764, 0.7762], ["Ta", 0.6746, 0.6753, 0.9379], ["O", 0.3065, 0.7531, 0.9166], ["N", 0.5492, 0.5382, 0.8305], ["O", 0.5576, 0.5269, 0.9608], ["O", 0.0509, 0.671, 0.781], ["Si", 0.1854, 0.1786, 0.9498], ["Ta", 0.5723, 0.3869, 0.8158], ["Ta", 0.1247, 0.121, 0.72], ["O", 0.121, 0.8125, 0.647], ["Si", 0.1916, 0.2062, 0.6574], ["O", 0.3003, 0.1429, 0.9614], ["Ta", 0.7952, 0.2923, 0.6624], ["Ta", 0.9978, 0.8224, 0.7689], ["N", 0.6847, 0.7919, 0.8555], ["O", 0.9504, 0.1046, 0.7001], ["O", 0.3492, 0.7986, 0.7929], ["O", 0.1341, 0.7919, 0.7318], ["O", 0.9856, 0.3762, 0.8157], ["O", 0.5422, 0.1851, 0.9074]]}, "definitions": "The barrier for holes is the channel's valence edge less the insulator's, and that for electrons is the insulator's conduction edge less the channel's. By our own rule, the glass's valence edge passes over one filled level for every 20 anions, which in oxides usually puts it 0.2 to 0.7 eV under the highest, and with nitrogen can put it further. Its conduction edge passes over up to as many empty levels that are spread over fewer than ten atoms.", "run_times": ["r²SCAN and HSE06 on the channel's crystal (4 atoms): 11 s on 16 vCPUs (Intel Xeon).", "melt, quench and vibrations of the glass with PET-MAD, 6 runs (108 atoms): 2,252 to 3,412 s each on 4 vCPUs (AMD EPYC).", "r²SCAN relaxation of the glass in the DFT code, 6 runs (108 atoms): 176 to 829 s each on 16 vCPUs (AMD EPYC, Intel Xeon).", "levels of the glass in the DFT code, once with HSE06 and twice with dielectric-dependent PBE0, 6 runs (108 atoms): 204 to 554 s each on 16 vCPUs (AMD EPYC, Intel Xeon).", "melt and quench of the insulator on the channel with PET-MAD, 10 runs (284 atoms): 505 to 2,742 s each on 16 vCPUs (AMD EPYC, Intel Xeon).", "r²SCAN relaxation of the stack in the DFT code, 10 runs (374 atoms): 469 to 1,177 s each on 16 vCPUs (Intel Xeon)."]}